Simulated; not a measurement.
{"formula": "C5H7NO", "space_group": "P2_1/c", "property": "spin–orbit splittings at the band edges", "method": {"name": "r²SCAN with spin–orbit coupling", "program": "dft", "known_error": "In our tests on 11 semiconductors with no atom heavier than tellurium, r²SCAN's split-off energies were typically 5% under the measured ones (in Carrier and Wei, arXiv:cond-mat/0403409), while its gaps are usually too narrow, and its spin splittings have had only one test against measurement (Sakano et al., arXiv:1205.3005)."}, "notes": ["The bands, and so the gap, were made self-consistent with spin–orbit coupling, with no atom moved.", "The crystal has an inversion, which with time reversal keeps every level twofold, so no band's spins are split.", "Coordinates of k are in the reciprocal axes of the conventional cell.", "The remaining notes are on the crystal's structure and ground state.", "In a crystal of molecules, the gap in r²SCAN+rVV10 was typically 35 to 45% narrower than by G₀W₀ in our tests."], "structure": {"cell": {"a": 5.563, "b": 12.045, "c": 7.143, "beta": 101.18}, "sites": [["C", "4e", 0.0147, 0.1311, 0.2486], ["C", "4e", 0.0467, 0.2468, 0.2702], ["C", "4e", 0.2413, 0.0719, 0.356], ["C", "4e", 0.2768, 0.2303, 0.8765], ["C", "4e", 0.4207, 0.1652, 0.4311], ["H", "4e", 0.0883, 0.6916, 0.7892], ["H", "4e", 0.1924, 0.0224, 0.4717], ["H", "4e", 0.2735, 0.061, 0.8881], ["H", "4e", 0.3107, 0.0145, 0.2604], ["H", "4e", 0.4177, 0.6643, 0.1351], ["H", "4e", 0.4854, 0.1618, 0.5855], ["H", "4e", 0.4551, 0.6253, 0.492], ["O", "4e", 0.1685, 0.5803, 0.3407], ["N", "4e", 0.3732, 0.1319, 0.9252]], "relaxed_in": "r²SCAN+rVV10", "starting_structure": "a measured one from the Crystallography Open Database"}, "values": {"r²SCAN_gap_without_the_coupling_eV": 3.59, "r²SCAN_gap_with_the_coupling_eV": 3.59, "valence_top_at": "zone-boundary point k = (0.5, 0, 0)", "conduction_bottom_at": "near k = (0.44, 0.02, 0.23)", "valence_spin_splitting_meV": 0, "valence_spin_splitting_coefficient_α_eV_Å": 0, "conduction_spin_splitting_meV": 0, "conduction_spin_splitting_coefficient_α_eV_Å": 0}, "ground_state": {"method": "r²SCAN+rVV10", "program": "dft", "energy_above_hull_meV_per_atom": 124, "magnetic_order": "none"}, "notes_on_the_results": {"notes": ["Without the coupling, neither edge is a threefold level that lies clear of the other bands, so no split-off energy is given."]}, "run_times": {"this_property": ["r²SCAN single point, 2 runs (56 atoms): 8 s (24 k-points) and 29 s (80 k-points) on 16 vCPUs (Intel Xeon).", "r²SCAN single point with band energies, 3 runs (56 atoms, 24 k-points): from 9 s (bands at 10 k-points) to 32 s (bands at 80 k-points) on 16 vCPUs (Intel Xeon), summing to 57 s.", "r²SCAN+SOC single point with band energies (56 atoms, 24 k-points, with a search for the band edges over many further k-points): 30 s on 16 vCPUs (Intel Xeon).", "Together these used 33 vCPU-minutes."]}}